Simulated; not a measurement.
{"material": "amorphous Hf₆₉Al₂₆Y₅ oxide", "family": "amorphous high-κ oxides", "design": {"base": "Hf", "second": "Y", "second_percent": 5, "third": "Al", "third_percent": 26, "fourth": null, "fourth_percent": 0, "nitrogen": 0}, "nominal_atomic_percent": {"Al": 9.14, "Hf": 24.25, "O": 64.85, "Y": 1.76}, "method": "One cell of this glass, which learned potentials quenched from the melt and DFT then relaxed. One cell's values scatter about the glass's. Springs kept the hot anions from pairing. So fast a quench leaves more disorder than a real glass has, and the composition may really crystallise or unmix. VASP then calculated the cells in r²SCAN+rVV10 at one k-point, without spin. A cell counts as relaxed if no force is over 0.15 eV/Å. A learned potential proposes how the ions follow a strain or a field, and directions in which it slides are pinned. That can leave one cell's modulus a fifth too high. The moduli are Voigt's averages, an upper bound. Neighbours are counted within 1.32 times the cation's usual distance to its three nearest anions, and their means are over the cations. The mean bond length averages each kind of bond's median. The formation energy is from the elements' crystals and molecules, whose runs had their own cutoff and k-meshes, with no correction. The electrons' responses are plain r²SCAN's. The spectrum is of independent electrons on a finer mesh, with the empty bands raised by HSE06's shift. Tauc's line is fitted where α is 30,000 to 200,000 per cm, and no gap is given where it ends well below the cells' lowest transitions. The index is at 633 nm, from ε∞ in a finite field, with that spectrum's dispersion.", "check_against_measurements": {"summary": "Against measurements on dense films and bulk glasses of oxides and oxynitrides, this method's mean error, and its root-mean-square error in a change, were: density 1% low and 5% (45 cases); Young's modulus 18% low and 21% (29 cases); index 1% high and 3% (34 cases); dielectric constant κ 3% low and 37% (76 cases); Tauc gap 13% low and 23% (31 cases, and 1 with no value). Over amorphous materials of all sorts, they were 1% high and 2% for 50 bond lengths, and 1% high and 13% for 53 coordination numbers. No formation energy or thermal conductivity was compared.", "properties": {"density": {"bar": "met", "least_change_taken_as_resolved": "12%"}, "Young's modulus": {"bar": "missed, with an error in a change of 21% (23% among films), against a bar of 11% and 64% for predicting no change", "least_change_taken_as_resolved": "26%"}, "refractive index": {"bar": "missed, with an error in a change of 4.1% among films, against a bar of 3.5% and 19% for predicting no change", "least_change_taken_as_resolved": "7%"}, "dielectric constant κ": {"bar": "missed, with an error in a change of 37% (45% among films), against a bar of 15% and 90% for predicting no change", "least_change_taken_as_resolved": "57%"}, "Tauc gap": {"bar": "missed, with an error in a change of 23%, against a bar of 9% and 39% for predicting no change", "least_change_taken_as_resolved": "26%"}, "mean bond length": {"bar": "missed, with an error in a change of 2.7% among films, against a bar of 2% and 22% for predicting no change", "least_change_taken_as_resolved": "4%"}, "mean coordination number": {"bar": "missed, with an error in a change of 13% (15% among films), against a bar of 10% and 69% for predicting no change", "least_change_taken_as_resolved": "17%"}}}, "atoms_in_the_cell": {"Al": 9, "Hf": 24, "O": 63, "Y": 1}, "density_g_per_cm3": 7.909, "youngs_modulus_gpa": 135.018, "mean_coordination": 5.941, "mean_bond_length_angstrom": 2.046, "formation_energy_ev_per_atom": -3.623, "static_dielectric_constant": 15.848, "refractive_index": 1.983, "tauc_gap_ev": 5.797, "bulk_modulus_gpa": 101.27, "shear_modulus_gpa": 52.832, "electronic_dielectric_constant": 3.833, "hse06_gap_between_levels_at_gamma_ev": 5.709, "failures": [], "structure_from_the_learned_potential": {"cubic_cell_side_angstrom": 10.585, "positions_angstrom": {"Al": [[10.354, 5.956, 10.362], [4.747, 0.214, 5.743], [2.496, 8.859, 10.132], [8.206, 4.535, 3.133], [7.797, 6.241, 0.36], [0.309, 4.666, 3.705], [7.353, 9.322, 4.372], [5.785, 1.069, 3.167], [0.486, 3.154, 1.474]], "Hf": [[10.483, 10.45, 5.317], [7.801, 8.04, 7.355], [5.8, 8.805, 1.205], [0.475, 0.711, 10.041], [2.241, 4.347, 9.731], [5.106, 2.044, 8.14], [6.815, 1.492, 0.386], [8.89, 5.405, 5.955], [5.301, 4.834, 1.255], [5.17, 3.723, 4.972], [2.476, 1.956, 4.074], [2.477, 5.093, 6.515], [7.683, 4.0, 8.862], [9.151, 0.887, 2.447], [3.642, 1.508, 0.477], [4.726, 9.346, 8.366], [2.888, 6.624, 2.259], [0.152, 2.776, 6.77], [8.457, 0.575, 7.733], [0.596, 7.904, 7.922], [5.349, 5.835, 7.98], [9.142, 8.895, 0.089], [2.673, 8.685, 5.522], [1.507, 9.88, 2.454]], "O": [[9.188, 7.985, 8.853], [2.695, 0.904, 2.235], [3.509, 7.636, 3.923], [1.79, 2.507, 0.237], [1.092, 9.021, 4.147], [4.568, 8.96, 6.21], [9.032, 3.857, 7.311], [6.141, 0.04, 4.578], [8.862, 10.082, 3.94], [7.133, 4.432, 4.612], [0.405, 4.466, 5.521], [0.654, 9.095, 9.703], [10.076, 1.802, 0.864], [7.288, 5.344, 1.853], [1.04, 6.322, 9.216], [2.436, 0.067, 10.307], [9.75, 6.975, 6.675], [7.798, 3.122, 0.065], [2.838, 8.466, 8.418], [0.005, 1.616, 8.385], [7.254, 7.94, 0.166], [4.584, 2.253, 3.65], [3.101, 3.581, 5.309], [1.251, 1.535, 5.676], [9.119, 0.029, 9.527], [5.9, 7.703, 8.238], [1.113, 9.48, 6.658], [10.42, 9.967, 1.377], [9.619, 3.511, 2.741], [6.819, 9.941, 7.758], [4.988, 6.997, 1.741], [9.314, 5.632, 3.983], [5.263, 0.247, 1.679], [3.436, 5.409, 8.334], [4.358, 8.84, 10.36], [1.371, 5.926, 3.138], [4.073, 0.461, 7.441], [9.511, 7.03, 0.887], [7.382, 5.919, 7.283], [7.157, 1.906, 8.611], [8.823, 5.396, 9.746], [3.717, 2.86, 9.348], [7.303, 1.809, 2.566], [9.083, 9.57, 6.62], [3.254, 0.063, 4.745], [6.571, 8.54, 3.025], [6.244, 5.408, 9.991], [7.847, 10.362, 1.095], [5.898, 3.909, 7.796], [2.209, 8.276, 1.286], [5.242, 2.822, 0.972], [3.349, 5.192, 0.713], [0.396, 0.849, 3.449], [1.465, 3.337, 2.981], [5.227, 0.728, 9.783], [1.5, 3.886, 7.85], [1.887, 6.965, 6.365], [5.372, 2.006, 6.078], [0.595, 4.612, 0.48], [7.25, 7.881, 5.389], [9.272, 1.457, 6.057], [4.645, 5.589, 5.992], [4.767, 4.942, 3.24]], "Y": [[5.572, 6.9, 4.135]]}}, "structure_relaxed_by_dft": {"cubic_cell_side_angstrom": 10.569, "positions_angstrom": {"Al": [[10.341, 5.949, 10.341], [4.737, 0.209, 5.732], [2.494, 8.844, 10.127], [8.196, 4.569, 3.122], [7.781, 6.23, 0.342], [0.311, 4.67, 3.695], [7.344, 9.291, 4.38], [5.778, 1.062, 3.158], [0.465, 3.144, 1.473]], "Hf": [[10.483, 10.424, 5.324], [7.788, 8.042, 7.37], [5.806, 8.8, 1.212], [0.469, 0.715, 10.032], [2.233, 4.333, 9.713], [5.093, 2.043, 8.123], [6.831, 1.499, 0.369], [8.881, 5.433, 5.941], [5.298, 4.817, 1.223], [5.145, 3.717, 4.957], [2.462, 1.945, 4.071], [2.461, 5.082, 6.508], [7.666, 4.015, 8.82], [9.133, 0.847, 2.459], [3.642, 1.495, 0.483], [4.719, 9.345, 8.369], [2.91, 6.599, 2.249], [0.139, 2.777, 6.753], [8.461, 0.596, 7.735], [0.602, 7.912, 7.915], [5.327, 5.841, 7.947], [9.124, 8.878, 0.111], [2.686, 8.648, 5.502], [1.512, 9.854, 2.462]], "O": [[9.178, 7.978, 8.853], [2.683, 0.896, 2.226], [3.534, 7.608, 3.915], [1.77, 2.486, 0.239], [1.091, 9.004, 4.159], [4.562, 8.952, 6.213], [9.008, 3.861, 7.272], [6.13, 0.025, 4.565], [8.857, 10.044, 3.959], [7.093, 4.491, 4.583], [0.408, 4.468, 5.512], [0.649, 9.098, 9.698], [10.036, 1.789, 0.879], [7.266, 5.36, 1.846], [1.047, 6.322, 9.206], [2.442, 0.067, 10.274], [9.747, 6.986, 6.673], [7.775, 3.157, 0.062], [2.834, 8.445, 8.416], [10.523, 1.605, 8.366], [7.241, 7.925, 0.155], [4.576, 2.246, 3.636], [3.091, 3.562, 5.308], [1.249, 1.525, 5.68], [9.077, 0.038, 9.55], [5.889, 7.703, 8.24], [1.14, 9.471, 6.655], [10.404, 9.947, 1.386], [9.609, 3.545, 2.729], [6.81, 9.94, 7.739], [4.995, 6.98, 1.733], [9.312, 5.653, 3.974], [5.239, 0.245, 1.677], [3.425, 5.384, 8.319], [4.353, 8.834, 10.361], [1.392, 5.914, 3.145], [4.06, 0.464, 7.424], [9.499, 7.009, 0.889], [7.368, 5.909, 7.289], [7.148, 1.921, 8.597], [8.814, 5.398, 9.711], [3.701, 2.845, 9.34], [7.298, 1.793, 2.557], [9.1, 9.56, 6.654], [3.246, 0.051, 4.722], [6.576, 8.511, 3.027], [6.232, 5.41, 9.957], [7.81, 10.312, 1.117], [5.868, 3.907, 7.77], [2.206, 8.258, 1.288], [5.245, 2.808, 0.959], [3.356, 5.184, 0.695], [0.402, 0.838, 3.45], [1.458, 3.324, 2.974], [5.234, 0.723, 9.759], [1.479, 3.87, 7.846], [1.887, 6.953, 6.368], [5.368, 1.996, 6.057], [0.588, 4.593, 0.465], [7.27, 7.843, 5.394], [9.252, 1.457, 6.034], [4.622, 5.584, 5.969], [4.733, 4.918, 3.21]], "Y": [[5.609, 6.84, 4.102]]}}, "run_times": ["melt and quench on the learned potential PET-MAD-S 1.6 (with VASP's single points, to correct its pressure), 6 runs (97 to 102 atoms): 5,401 to 6,497 s each on 4 vCPUs (AMD EPYC).", "r²SCAN+rVV10 relaxation in VASP, 6 runs (97 to 102 atoms): 341 to 660 s each on 16 vCPUs (AMD EPYC, Intel Xeon).", "r²SCAN response to a field in VASP, 4 runs (97 to 102 atoms): 774 to 1,700 s each on 16 vCPUs (AMD EPYC, Intel Xeon).", "r²SCAN+rVV10 force constants in VASP, 4 runs (97 to 102 atoms): 429 to 878 s each on 16 vCPUs (AMD EPYC).", "r²SCAN+rVV10 elastic constants in VASP, 6 runs (97 to 102 atoms): 644 to 1,321 s each on 16 vCPUs (AMD EPYC, Intel Xeon).", "HSE06 levels in VASP, 4 runs (97 to 102 atoms): 141 to 222 s each on 16 vCPUs (AMD EPYC, Intel Xeon).", "r²SCAN optical spectrum in VASP, 4 runs (97 to 102 atoms): 385 to 1,108 s each on 16 vCPUs (AMD EPYC, Intel Xeon)."]}